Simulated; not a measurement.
{"formula": "KNaTiF6", "space_group": "P312", "property": "electric field gradients and quadrupole couplings", "method": {"name": "r²SCAN", "program": "dft", "known_error": "In our tests on 74 crystals, 83 quadrupole couplings of various elements lay typically 10% from the measured ones, and within 25% four times in five, though small ones can be far off."}, "notes": ["The gradients are for atoms at rest. Vzz is the tensor's principal value of largest size. A coupling is the size of eQVzz/h, for the isotope's tabulated quadrupole moment Q (Stone, IAEA, INDC(NDS)-0833, 2021).", "The remaining notes are on the crystal's structure and ground state.", "The gap of a halide in r²SCAN is typically 25 to 35% too narrow, by our tests."], "values": {"sites": {"K": {"Vzz_1e21_V_per_m2": -0.42, "asymmetry": 0.0, "isotope": "39K", "quadrupole_coupling_size_MHz": 0.61, "highest_NQR_line_MHz": 0.305}, "Na": {"Vzz_1e21_V_per_m2": 0.69, "asymmetry": 0.0, "Vzz_axis": "along c", "isotope": "23Na", "quadrupole_coupling_size_MHz": 1.73, "highest_NQR_line_MHz": 0.863}, "Ti": {"Vzz_1e21_V_per_m2": 0.59, "asymmetry": 0.0, "isotope": "49Ti", "quadrupole_coupling_size_MHz": 3.51, "highest_NQR_line_MHz": 0.753}, "F": {"Vzz_1e21_V_per_m2": 4.6, "asymmetry": 0.11}}}, "structure": {"cell": {"a": 5.631, "c": 5.375}, "sites": [["K", "1a", 0, 0, 0], ["Na", "1d", "1/3", "2/3", 0.5], ["Ti", "1f", "2/3", "1/3", 0.5], ["F", "6l", 0.3998, 0.0522, 0.6981]], "relaxed_in": "r²SCAN", "starting_structure": "a calculated one from the Alexandria database"}, "ground_state": {"method": "r²SCAN", "program": "dft", "energy_above_hull_meV_per_atom": 17, "magnetic_order": "none"}, "run_times": {"this_property": ["r²SCAN single point with electric field gradients (9 atoms, 7×7×7 k-mesh): 8 s on 4 vCPUs (AMD EPYC)."]}}